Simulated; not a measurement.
{"formula": "Ra2ScUO6", "space_group": "Fm-3m", "property": "magnetic ground state among collinear orders", "method": {"name": "r²SCAN+U (U = 1 eV on uranium)", "program": "dft", "known_error": "On oxides and halides of Ce and uranium we have tested it on only two measured magnets, which are too few to give its error."}, "notes": ["The moments are spins alone, and a site's is that within a sphere whose radius is about 0.4 of its atom's shortest bond.", "The values with spin–orbit coupling rest on a further run, with no atom moved and the spins started along c. All the others leave it out. A small change in an actinide's spin doesn't show that the coupling matters little.", "Nearly all the compounds of Ra from which the hull is built are copies of like elements' compounds, so a missing competing phase is likelier than usual.", "The moments on uranium are the spins alone, without the orbital moment, which opposes the spin and is usually as large or larger. The real moments on uranium, and their order, may be quite different, or they may vanish.", "In our tests on UO₂, CeO₂ and CeF₃, the gap in r²SCAN+U was about 1 to 3 eV too narrow (against the measured gaps in Chen and Kaltsoyannis, J. Phys. Chem. C 126, 11426, 2022; Lukens et al., Chemical Science, 2023; and Itoh et al., Journal of Luminescence, 2009).", "With spin–orbit coupling a gap in r²SCAN+U is usually too narrow, so it needn't be nearer the real one than the gap without."], "caution": "Some of these results are doubtful; see the notes after them.", "structure": {"cell": {"a": 8.596}, "sites": [["Ra", "8c", 0.25, 0.25, 0.25], ["Sc", "4a", 0, 0, 0], ["U", "4b", 0.5, 0.5, 0.5], ["O", "24e", 0.2485, 0, 0]], "relaxed_in": "r²SCAN+U (U = 1 eV on uranium)", "starting_structure": "a guess, made by putting other elements into another crystal's structure, with its cell estimated from like compounds, by learned potentials and a fit to DFT's volumes"}, "values": {"magnetic_order": "antiferromagnetic", "kind_of_order_is_decided_in_this_method": false, "net_moment_μB_per_formula_unit": 0.0, "site_moments_μB": {"U": [0.9, -0.9]}, "with_spin_orbit": {"sizes_of_spin_moments_μB": {"U": 0.84}}, "without_it_on_the_same_k_points": {"sizes_of_spin_moments_μB": {"U": 0.9}}, "list_of_orders": [{"order": "the ground state's order (spins opposed in half of the U–U pairs at 6.08 Å)", "energy_meV_per_magnetic_atom": -0.5}, {"order": "spins opposed in 2/3 of the U–U pairs at 6.08 Å", "energy_meV_per_magnetic_atom": -0.1}, {"order": "parallel spins", "energy_meV_per_magnetic_atom": 0}, {"order": "no moments", "energy_meV_per_magnetic_atom": 866}]}, "ground_state": {"method": "r²SCAN+U", "program": "dft", "energy_above_hull_meV_per_atom": 0}, "notes_on_the_results": {"notes": ["By their coarse meshes of k-points, the list's energies can be several meV off.", "The lowest orders that were compared lie within 1 meV per magnetic atom of each other, so in this method the crystal would order only below about 10 K, if at all, unless other pairs of spins couple more strongly.", "The magnetic order is undecided, since the lowest states are too close to rank with confidence. One of them has a net moment of 1.0 μB per formula unit, and the values are for another. Spins are opposed in half of the U–U pairs at 6.08 Å and in all at 8.60 Å. The spins form alternating (111) layers, 5.0 Å apart. With its spins parallel, the net moment is 1.00 μB per formula unit, which counts the spin outside the spheres too.", "This is the lowest state found from four collinear starts. The list's distances and energies, per U, are from rougher runs with fewer k-points, on the structure relaxed from parallel spins. With the full k-points, and relaxed only where that promised a gain, this state lies 0.5 meV per U below parallel spins. Relaxing this order promised next to no gain, so its structure is the one to which the parallel start relaxed. The gap depends on the order: in r²SCAN+U and on the same k-points, another state, with a net moment of 1.0 μB per formula unit, has a gap that is 0.06 eV narrower. In the list, the state at +866 is a metal.", "The electrons with a U may settle in several states, and this is the lowest that a search found in this cell."]}}